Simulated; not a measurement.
{"step": "SiF2I2* → SiF2I* + I*", "face": "hexagonal MoSi₂(10-11)", "about": "Part of a network of reactions for the thermal atomic layer deposition of MoSi2 on itself. The slab was cut from the crystal at rev-vdW-DF2's lattice (a = 4.612, c = 6.600 Å), and is 6.8 Å thick, with its lowest 45% of atoms held and Si outermost. In rev-vdW-DF2 it had the lowest surface energy, by only 0.7%, of 24 endings of 6 low-index faces that aren't polar, each in its smallest cell, at chemical potentials midway between those of the film's equilibria with its two neighbouring solids. In rev-vdW-DF2's tests of this slab with Cl, CO and an adatom, a finer k-mesh than the energies' moved an energy of adsorption by up to 0.02 eV (1.5%), a wider cell (where the site was the same) by 0.02 eV (1.3%), and more held layers by 0.03 eV (2.0%), where the percentages are of those energies' mean size. The solid MoSi2 of a cycle's reactions is the usual form, against which this one's static energy is +0.028 eV an atom in rev-vdW-DF2. The film is taken to be this form of the crystal, though it may grow in another, or be amorphous.", "method": "Plane-wave PAW DFT in our DFT code. rev-vdW-DF2 made the structures and vibrations, from starts that learned potentials proposed, and r²SCAN+rVV10, optB88-vdW and RPBE are single points on those structures. optB88-vdW is close kin to rev-vdW-DF2, so their agreement shows little, and RPBE has no dispersion, so it binds large fragments too weakly. A star marks what is adsorbed. Each fragment is alone in its cell on a clean face, where a film that grows is crowded and rough. Energies are electronic, with no zero-point energy unless they say so. The slab is Mo18Si42, with its lowest 27 atoms held, in a cell of 1.07 nm² by 25 Å, with a dipole correction. Its k-mesh is 2×2 shifted for structures and 3×3 for energies, which are extrapolated from a Gaussian smearing of 0.2 eV. Each energy had a search for lower electronic states. rev-vdW-DF2's also tested for a magnet, and the other methods have spin only where it found one. Wavenumbers are with the slab held still, so by the reduced mass the stretch of a bond to one of its atoms is too low, by up to about half where that atom is much the lighter. Reactants and products are each at their lowest found, and apart, from runs that aren't among those timed here. For a metal complex that any cycle doses, a whole silane, H2, O2, O3 and N2O, that is only among the forms in which it lands from the gas. Free molecules and solids were relaxed in rev-vdW-DF2 too, in cells and meshes of their own, and each method has one cutoff for them and the slab. Atoms count as bonded within 1.22 times the sum of their covalent radii plus 0.1 Å, and hollows of different stacking aren't told apart.", "search": "The learned potential PET-MAD began 18 scans and 40 guesses with the bonds half made, and refined the lowest, which it also tried at 24 other places. Another learned potential climbed from 32 copies of the lowest tops. DFT tried 4 of the lowest paths, and a lower one may exist. Moves between sites and conformers are taken to be faster than the step. One calculator jumped between all these structures, which is the likely cause of any warning on its trajectory's energy.", "known_errors": ["Against 15 barriers of small molecules on Ru, Rh, Ir and NiAl, derived from measurements (three are those of functionals that match molecular beams, one of them RPBE), the mean absolute error was 0.41 eV (46% of the mean size) in rev-vdW-DF2, 0.50 (55%) in r²SCAN+rVV10, 0.35 (39%) in optB88-vdW and 0.16 (18%) in RPBE. On average rev-vdW-DF2 put the 7 from the gas 0.56 eV (77%) too low, the 5 splittings on the surface 0.29 eV (31%) too low and the 3 recombinations 0.28 eV (22%) too high. In rev-vdW-DF2, 29 differences between them of over 0.2 eV (0.87 on average) were 58% off, and 86% had the right sign. So rev-vdW-DF2 missed our pass mark (0.2 eV and 25%, with differences under 50% off and 85% right in sign). RPBE met it. Trends between faces are barely tested. No measured case had a halogen, a precursor or a large ligand, or was on Mo or a silicide.", "A random 162 steps were searched again on PET-MAD alone, about three times as hard and from another seed. In rev-vdW-DF2 its top was over 0.1 eV lower (about 14% of a typical barrier) in 24, and that much higher in 11. Only 10 of the lower ones were converged saddles that lead to the products, and those were at most 0.5 eV lower.", "As a test of the program alone, VASP made r²SCAN+rVV10 single points on the same structures for 1099 steps of smaller fragments without spin. Its barriers differed from our DFT code's by a mean 0.004 eV (0.6% of their mean size), and by at most 0.03."], "outcome": "The top is a saddle that was converged on DFT's forces, with a negative curvature along its mode. DFT relaxations from its two sides gave the structures before and after it. Those could stop at 0.05 eV/Å, so either may be a shelf and no true minimum.", "top_above_the_reactants_eV": {"rev-vdW-DF2": 0.37, "r²SCAN+rVV10": 0.41, "optB88-vdW": 0.42, "RPBE": 0.54, "range": "0.17 eV, 39% of their mean size (0.05 eV without RPBE)"}, "top_above_the_free_molecule_eV": {"rev-vdW-DF2": -0.18, "r²SCAN+rVV10": -0.15, "optB88-vdW": -0.25, "RPBE": 0.78, "range": "1.03 eV, 303% of their mean size (0.10 eV without RPBE)", "signs": "differ, but only by RPBE's"}, "reaction_energy_eV": {"rev-vdW-DF2": -1.44, "r²SCAN+rVV10": -1.56, "optB88-vdW": -1.3, "RPBE": -0.87, "range": "0.69 eV, 53% of their mean size (0.26 eV without RPBE)", "signs": "agree"}, "rates": {"about": "By transition-state theory, at kT/h over the highest in free energy of the top and the two sides, with no tunnelling, diffusion or count of equivalent paths. Where two fragments meet, a constant is per site, and is to be multiplied by both coverages. The adsorbate's atoms vibrate harmonically on a rigid slab, with imaginary modes and those under 50 cm⁻¹ raised to that, which understates the entropy of what is loosely bound.", "°C": [200, 300, 400], "forward": {"rev-vdW-DF2_zero_point_change_to_the_top_eV": -0.02, "rev-vdW-DF2_prefactor_over_the_top_at_300_°C_per_s": "2.2e+12", "log10_rate_constant_per_s": {"rev-vdW-DF2": [8.6, 9.3, 9.7], "r²SCAN+rVV10": [8.1, 8.9, 9.4], "optB88-vdW": [8.1, 8.8, 9.4], "RPBE": [6.8, 7.8, 8.5], "range": [1.8, 1.5, 1.2], "range_without_RPBE": [0.5, 0.5, 0.3]}}, "backward": {"rev-vdW-DF2_zero_point_change_to_the_top_eV": 0.01, "rev-vdW-DF2_prefactor_over_the_top_at_300_°C_per_s": "2.9e+12", "log10_rate_constant_per_s": {"rev-vdW-DF2": [-6.9, -3.5, -1.2], "r²SCAN+rVV10": [-8.6, -4.9, -2.4], "optB88-vdW": [-5.9, -2.7, -0.5], "RPBE": [-2.6, 0.1, 1.9], "range": [6.0, 5.0, 4.3], "range_without_RPBE": [2.7, 2.2, 1.9]}}, "from_the_gas": {"about": "Of an ideal gas that is trapped at every collision, and then either leaves or takes this step, on 15 sites a nm².", "collisions_per_site_and_s_at_10_Pa": [4500.0, 4100.0, 3800.0], "log10_chance_per_collision": {"rev-vdW-DF2": [-3.3, -3.4, -3.5], "r²SCAN+rVV10": [-3.6, -3.7, -3.7], "optB88-vdW": [-2.6, -2.8, -3.0], "RPBE": [-13.5, -11.9, -10.7], "range": [10.9, 9.1, 7.7], "range_without_RPBE": [1.0, 0.9, 0.7]}}}, "in_rev-vdW-DF2": {"apart": {"SiF2I2*": "no bond to the slab", "SiF2I*": "Si to 1 Mo and 1 Si; I to 1 Si", "I*": "I to 1 Mo and 1 Si"}, "along_the_path": {"before": {"eV_against_the_top_on_the_structures_mesh": -0.32, "parting_Si2–I4_Å": 2.44, "bonded": "no bond to the slab"}, "top": {"eV_against_the_top_on_the_structures_mesh": 0.0, "parting_Si2–I4_Å": 2.57, "bonded": "Si to 1 Si; I to 1 Si"}, "after": {"eV_against_the_top_on_the_structures_mesh": -0.87, "parting_Si2–I4_Å": 3.96, "bonded": "Si to 1 Si; I to 1 Mo and 1 Si"}}, "at_the_top": {"bonds_to_the_slab_Å": {"Si2–Si(s)": [2.9], "I4–Si(s)": [2.9]}, "own_bonds_Å": {"F1–Si2": 1.61, "Si2–F3": 1.6, "Si2–I4": 2.57, "Si2–I5": 2.47}, "bader_charge_e": -0.11, "bader_charges_e": {"F1": -0.85, "Si2": 2.32, "F3": -0.86, "I4": -0.31, "I5": -0.41}, "work_function_eV": {"clean": 5.07, "with_it": 5.36}, "largest_move_of_a_slab_atom_Å": 0.1, "wavenumbers_cm-1": "68i 16 21 31 44 52 84 117 158 185 210 357 387 796 847", "structure_Å": "F1 0.00 0.00 4.44; Si2 -0.05 -0.37 2.87; F3 1.52 -0.54 2.59; I4 -1.09 1.91 2.30; I5 -1.52 -2.35 3.02; Si(s) -0.22 -0.77 0.00; Si(s) -1.37 1.59 -0.57"}}, "notes": ["SiF2I2* is taken as it lands from the gas, with no full bond from its Si to the slab. A form with one may be much lower, and may be the one in which it lands on another face.", "In RPBE the reactant lies above the free molecule at this structure, so that method's rates here mean little."], "notes_on_the_results": {"doubts": ["I* moves an atom of the slab by 0.85 Å, so it doesn't simply lie on the face as that was cut."]}, "run_times": ["a search for a fragment's poses with the learned potential PET-MAD (65 atoms): 568 s on 16 vCPUs (AMD EPYC).", "a search for a step's saddles with the learned potential PET-MAD (65 atoms): 1,563 s on 16 vCPUs (Intel Xeon).", "rev-vdW-DF2 search for a saddle and its ends in our DFT code, with the learned potential PET-MAD choosing the steps, 2 runs (65 atoms): 645 to 711 s each on 16 vCPUs (AMD EPYC, Intel Xeon).", "rev-vdW-DF2 relaxation of a slab in our DFT code (60 atoms): 35 s on 16 vCPUs (Intel Xeon).", "rev-vdW-DF2 single point on a slab in our DFT code, with a search for lower electronic states, 3 runs (60 to 65 atoms): 21 to 159 s each on 16 vCPUs (AMD EPYC, Intel Xeon).", "r²SCAN+rVV10 single point on a slab in our DFT code, with a search for lower electronic states, 2 runs (60 to 65 atoms): 94 to 158 s each on 16 vCPUs (Intel Xeon).", "optB88-vdW single point on a slab in our DFT code, with a search for lower electronic states, 2 runs (60 to 65 atoms): 38 to 94 s each on 16 vCPUs (Intel Xeon).", "RPBE single point on a slab in our DFT code, with a search for lower electronic states, 2 runs (60 to 65 atoms): 33 to 35 s each on 16 vCPUs (AMD EPYC, Intel Xeon).", "searches for saddles and their ends with a learned potential, and not DFT (65 atoms): 25 s on one shared H100.", "rev-vdW-DF2 force constants of an adsorbate by finite differences in our DFT code (65 atoms): 344 s on 16 vCPUs (Intel Xeon)."]}